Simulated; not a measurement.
{"step": "SiH3SiH2* → SiH3* + SiH2*", "face": "C54-TiSi₂(111)", "about": "Part of a network of reactions for the thermal atomic layer deposition of TiSi2 on itself. The slab was cut from the crystal at rev-vdW-DF2's lattice (a = 4.805, b = 8.267, c = 8.541 Å), and is 6.9 Å thick, with its lowest 42% of atoms held and Si outermost. In rev-vdW-DF2 it had the lowest surface energy of 26 endings of 9 low-index faces that aren't polar, each in its smallest cell, at chemical potentials midway between those of the film's equilibria with its two neighbouring solids. In rev-vdW-DF2's tests of this slab with Cl, CO and an adatom, a finer k-mesh than the energies' moved an energy of adsorption by up to 0.01 eV (1.1%), a wider cell (where the site was the same) by 0.006 eV (0.5%), and more held layers by 0.04 eV (3.5%), where the percentages are of those energies' mean size. The film is taken to be this form of the crystal, though it may grow in another, or be amorphous.", "method": "Plane-wave PAW DFT in our DFT code. rev-vdW-DF2 made the structures and vibrations, from starts that learned potentials proposed, and r²SCAN+rVV10, optB88-vdW and RPBE are single points on those structures. optB88-vdW is close kin to rev-vdW-DF2, so their agreement shows little, and RPBE has no dispersion, so it binds large fragments too weakly. A star marks what is adsorbed. Each fragment is alone in its cell on a clean face, where a film that grows is crowded and rough. Energies are electronic, with no zero-point energy unless they say so. The slab is Ti24Si48, with its lowest 30 atoms held, in a cell of 1.36 nm² by 25 Å, with a dipole correction. Its k-mesh is 2×2 shifted for structures and 3×3 for energies, which are extrapolated from a Gaussian smearing of 0.2 eV. Each energy had a search for lower electronic states. rev-vdW-DF2's also tested for a magnet, and the other methods have spin only where it found one. Wavenumbers are with the slab held still, so by the reduced mass the stretch of a bond to one of its atoms is too low, by up to about half where that atom is much the lighter. Reactants and products are each at their lowest found, and apart, from runs that aren't among those timed here. Atoms count as bonded within 1.22 times the sum of their covalent radii plus 0.1 Å, and hollows of different stacking aren't told apart.", "search": "The learned potential PET-MAD began 18 scans and 40 guesses with the bonds half made, and refined the lowest, which it also tried at 24 other places. Another learned potential climbed from 32 copies of the lowest tops. DFT tried 4 of the lowest paths, and a lower one may exist. Moves between sites and conformers are taken to be faster than the step. One calculator jumped between all these structures, which is the likely cause of any warning on its trajectory's energy.", "known_errors": ["Against 15 barriers of small molecules on Ru, Rh, Ir and NiAl, derived from measurements (three are those of functionals that match molecular beams, one of them RPBE), the mean absolute error was 0.41 eV (46% of the mean size) in rev-vdW-DF2, 0.50 (55%) in r²SCAN+rVV10, 0.35 (39%) in optB88-vdW and 0.16 (18%) in RPBE. On average rev-vdW-DF2 put the 7 from the gas 0.56 eV (77%) too low, the 5 splittings on the surface 0.29 eV (31%) too low and the 3 recombinations 0.28 eV (22%) too high. In rev-vdW-DF2, 29 differences between them of over 0.2 eV (0.87 on average) were 58% off, and 86% had the right sign. So rev-vdW-DF2 missed our pass mark (0.2 eV and 25%, with differences under 50% off and 85% right in sign). RPBE met it. Trends between faces are barely tested. No measured case had a halogen, a precursor or a large ligand, or was on Mo or a silicide.", "A random 162 steps were searched again on PET-MAD alone, about three times as hard and from another seed. In rev-vdW-DF2 its top was over 0.1 eV lower (about 14% of a typical barrier) in 24, and that much higher in 11. Only 10 of the lower ones were converged saddles that lead to the products, and those were at most 0.5 eV lower.", "As a test of the program alone, VASP made r²SCAN+rVV10 single points on the same structures for 1099 steps of smaller fragments without spin. Its barriers differed from our DFT code's by a mean 0.004 eV (0.6% of their mean size), and by at most 0.03."], "outcome": "The top is a saddle that was converged on DFT's forces, with a negative curvature along its mode. DFT relaxations from its two sides gave the structures before and after it. Those could stop at 0.05 eV/Å, so either may be a shelf and no true minimum.", "top_above_the_reactants_eV": {"rev-vdW-DF2": 0.21, "r²SCAN+rVV10": 0.24, "optB88-vdW": 0.25, "RPBE": 0.15, "range": "0.10 eV, 47% of their mean size (0.04 eV without RPBE)"}, "reaction_energy_eV": {"rev-vdW-DF2": -0.2, "r²SCAN+rVV10": -0.23, "optB88-vdW": -0.11, "RPBE": -0.08, "range": "0.15 eV, 97% of their mean size (0.12 eV without RPBE)", "signs": "agree"}, "rates": {"about": "By transition-state theory, at kT/h over the highest in free energy of the top and the two sides, with no tunnelling, diffusion or count of equivalent paths. Where two fragments meet, a constant is per site, and is to be multiplied by both coverages. The adsorbate's atoms vibrate harmonically on a rigid slab, with imaginary modes and those under 50 cm⁻¹ raised to that, which understates the entropy of what is loosely bound.", "°C": [200, 300, 400], "forward": {"rev-vdW-DF2_zero_point_change_to_the_top_eV": -0.02, "rev-vdW-DF2_prefactor_over_the_top_at_300_°C_per_s": "2.7e+12", "log10_rate_constant_per_s": {"rev-vdW-DF2": [10.4, 10.8, 11.0], "r²SCAN+rVV10": [10.1, 10.5, 10.8], "optB88-vdW": [9.9, 10.4, 10.7], "RPBE": [11.0, 11.3, 11.5], "range": [1.1, 0.9, 0.8], "range_without_RPBE": [0.5, 0.4, 0.3]}}, "backward": {"rev-vdW-DF2_zero_point_change_to_the_top_eV": 0.0, "rev-vdW-DF2_prefactor_over_the_top_at_300_°C_per_s": "1.0e+13", "log10_rate_constant_per_s": {"rev-vdW-DF2": [8.7, 9.4, 10.0], "r²SCAN+rVV10": [8.0, 8.9, 9.5], "optB88-vdW": [9.1, 9.8, 10.3], "RPBE": [10.5, 11.0, 11.3], "range": [2.5, 2.1, 1.8], "range_without_RPBE": [1.1, 0.9, 0.8]}}}, "in_rev-vdW-DF2": {"apart": {"SiH3SiH2*": "Si to 1 Si and 1 Ti; H to 1 Ti", "SiH2*": "Si to 2 Si and 1 Ti", "SiH3*": "Si to 1 Si and 1 Ti; H to 1 Ti"}, "along_the_path": {"before": {"eV_against_the_top_on_the_structures_mesh": -0.1, "parting_Si1–Si4_Å": 2.38, "bonded": "Si to 1 Si and 1 Ti"}, "top": {"eV_against_the_top_on_the_structures_mesh": 0.0, "parting_Si1–Si4_Å": 2.59, "bonded": "Si to 1 Si and 1 Ti; Si to 1 Si"}, "after": {"eV_against_the_top_on_the_structures_mesh": -0.42, "parting_Si1–Si4_Å": 4.54, "bonded": "Si to 2 Si and 1 Ti; Si to 1 Si and 1 Ti; H to 1 Ti"}}, "at_the_top": {"bonds_to_the_slab_Å": {"Si1–Si(s)": [2.54], "Si1–Ti(s)": [2.58], "Si4–Si(s)": [2.66]}, "own_bonds_Å": {"Si1–H2": 1.51, "Si1–H3": 1.51, "Si1–Si4": 2.59, "Si4–H5": 1.5, "Si4–H6": 1.5, "Si4–H7": 1.49}, "bader_charge_e": -0.19, "bader_charges_e": {"Si1": 1.15, "H2": -0.63, "H3": -0.63, "Si4": 1.84, "H5": -0.65, "H6": -0.62, "H7": -0.64}, "work_function_eV": {"clean": 4.68, "with_it": 4.72}, "d_band_centre_of_the_bonded_atoms_when_clean_eV": 1.13, "largest_move_of_a_slab_atom_Å": 0.29, "wavenumbers_cm-1": "11i 58 79 119 178 246 258 379 443 463 590 628 819 871 897 918 2052 2072 2097 2131 2149", "structure_Å": "Si1 0.00 0.00 1.55; H2 0.69 -1.10 2.32; H3 -1.09 0.54 2.45; Si4 1.55 1.73 2.71; H5 3.01 1.70 2.41; H6 1.33 0.97 3.98; H7 1.10 3.13 2.97; Ti(s) -0.42 -0.01 -0.99; Si(s) 0.87 1.93 0.15"}}, "run_times": ["a search for a fragment's poses with the learned potential PET-MAD (79 atoms): 205 s on 16 vCPUs (AMD EPYC).", "a search for a step's saddles with the learned potential PET-MAD (79 atoms): 1,349 s on 16 vCPUs (AMD EPYC).", "rev-vdW-DF2 search for a saddle and its ends in our DFT code, with the learned potential PET-MAD choosing the steps, 2 runs (79 atoms): 455 to 714 s each on 16 vCPUs (AMD EPYC).", "rev-vdW-DF2 relaxation of a slab in our DFT code (72 atoms): 25 s on 16 vCPUs (AMD EPYC).", "rev-vdW-DF2 single point on a slab in our DFT code, with a search for lower electronic states, 3 runs (72 to 79 atoms): 14 to 374 s each on 16 vCPUs (AMD EPYC).", "r²SCAN+rVV10 single point on a slab in our DFT code, with a search for lower electronic states, 2 runs (72 to 79 atoms): 85 to 160 s each on 16 vCPUs (AMD EPYC).", "optB88-vdW single point on a slab in our DFT code, with a search for lower electronic states, 2 runs (72 to 79 atoms): 27 to 49 s each on 16 vCPUs (AMD EPYC).", "RPBE single point on a slab in our DFT code, with a search for lower electronic states, 2 runs (72 to 79 atoms): 19 to 34 s each on 16 vCPUs (AMD EPYC).", "searches for saddles and their ends with a learned potential, and not DFT (79 atoms): 9 s on one shared H100.", "rev-vdW-DF2 force constants of an adsorbate by finite differences in our DFT code, 2 runs (79 atoms): 251 to 302 s each on 16 vCPUs (AMD EPYC)."]}